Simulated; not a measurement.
{"formula": "V6O5F19", "space_group": "P1", "property": "electric field gradients and quadrupole couplings", "method": {"name": "r²SCAN+U+rVV10 (U = 1 eV on V)", "program": "dft", "known_error": "In our tests on 74 crystals, none a known magnet or with a U, 83 quadrupole couplings lay typically 10% from the measured ones, but small ones can be far off, and in four salts with nearly degenerate d orbitals Fe's Mössbauer splittings were mostly 1.6 to 3 times too large."}, "notes": ["The gradients are for atoms at rest. Vzz is the tensor's principal value of largest size. A coupling is the size of eQVzz/h, for the isotope's tabulated quadrupole moment Q (Stone, IAEA, INDC(NDS)-0833, 2021). A site's number counts its element's sites in the structure's order.", "The gradients are those of the magnetic state, whose order, uneven filling of the orbitals or slight distortion can give a site a gradient or an asymmetry that the structure's symmetry forbids. Where it makes a site's atoms differ, the largest is given. An NQR line leaves out the hyperfine field of that order, which would split it.", "The remaining notes are on the crystal's structure and ground state.", "In our tests on five chlorides and bromides, the gap in r²SCAN with a U was up to 1.5 eV too narrow. We have tested no fluoride, whose gap may be several eV too narrow.", "r²SCAN+U+rVV10 can choose the wrong magnetic order, or give one to a crystal that really has none.", "A U can give moments to a compound with one d electron that really has none, as it does the metal SrVO₃, and VO₂, whose ions really pair."], "caution": "Some of these results are doubtful; see the notes after them.", "structure": {"cell": {"a": 5.476, "b": 5.475, "c": 12.203, "alpha": 77.06, "beta": 89.72, "gamma": 88.84}, "sites": [["V", "1a", 0, 0, 0], ["V", "1a", 0.0226, 0.6409, 0.6669], ["V", "1a", 0.4746, 0.9089, 0.3331], ["V", "1a", 0.5258, 0.5257, 1.0001], ["V", "1a", 0.5736, 0.1447, 0.6666], ["V", "1a", 0.9718, 0.3576, 0.3334], ["O", "1a", 0.2637, 0.116, 0.3329], ["O", "1a", 0.7813, 0.9347, 0.6657], ["O", "1a", 0.7646, 0.1562, 0.334], ["O", "1a", 0.8211, 0.4341, 0.667], ["O", "1a", 0.7952, 0.7983, -0.0009], ["F", "1a", 0.0487, 0.656, 0.8072], ["F", "1a", 0.0524, -0.0194, 0.1419], ["F", "1a", 0.0577, 0.3152, 0.4735], ["F", "1a", 0.2978, 0.2947, 1.0012], ["F", "1a", 0.3039, -0.023, 0.6664], ["F", "1a", 0.3079, 0.6389, 0.3326], ["F", "1a", 0.3012, 0.4715, 0.6677], ["F", "1a", 0.2781, 0.7881, 0.9998], ["F", "1a", 0.555, 0.1564, 0.8077], ["F", "1a", 0.5544, 0.4891, 0.1441], ["F", "1a", 0.5567, 0.8199, 0.4741], ["F", "1a", 0.5536, 0.3012, 0.5262], ["F", "1a", 0.5521, 0.6288, 0.8559], ["F", "1a", 0.5598, 0.9613, 0.1924], ["F", "1a", 0.7897, 0.282, 0.0005], ["F", "1a", 0.8032, 0.6366, 0.3338], ["F", "1a", 1.0515, 0.7929, 0.5263], ["F", "1a", 1.0546, 0.1265, 0.8586], ["F", "1a", 1.0544, 0.4546, 0.1927]], "relaxed_in": "r²SCAN+U+rVV10 (U = 1 eV on V)", "starting_structure": "a calculated one from the Materials Project"}, "values": {"sites": {"V1": {"Vzz_1e21_V_per_m2": 9.37, "asymmetry": 0.85, "Vzz_axis": "at 90° to its shortest bond (to O)", "isotope": "51V", "quadrupole_coupling_size_MHz": 11.8, "highest_NQR_line_MHz": 2.33}, "V2": {"Vzz_1e21_V_per_m2": -7.43, "asymmetry": 0.82, "Vzz_axis": "at 90° to its shortest bond (to O)", "isotope": "51V", "quadrupole_coupling_size_MHz": 9.34, "highest_NQR_line_MHz": 1.86}, "V3": {"Vzz_1e21_V_per_m2": -7.66, "asymmetry": 0.88, "Vzz_axis": "at 90° to its shortest bond (to O)", "isotope": "51V", "quadrupole_coupling_size_MHz": 9.64, "highest_NQR_line_MHz": 1.89}, "V4": {"Vzz_1e21_V_per_m2": 4.19, "asymmetry": 0.52, "Vzz_axis": "at 89° to its shortest bond (to F)", "isotope": "51V", "quadrupole_coupling_size_MHz": 5.27, "highest_NQR_line_MHz": 1.1}, "V5": {"Vzz_1e21_V_per_m2": -7.58, "asymmetry": 0.9, "Vzz_axis": "at 90° to its shortest bond (to O)", "isotope": "51V", "quadrupole_coupling_size_MHz": 9.53, "highest_NQR_line_MHz": 1.87}, "V6": {"Vzz_1e21_V_per_m2": -7.36, "asymmetry": 0.81, "Vzz_axis": "at 90° to its shortest bond (to O)", "isotope": "51V", "quadrupole_coupling_size_MHz": 9.25, "highest_NQR_line_MHz": 1.84}, "O1": {"Vzz_1e21_V_per_m2": -4.0, "asymmetry": 0.37, "isotope": "17O", "quadrupole_coupling_size_MHz": 2.48, "highest_NQR_line_MHz": 0.724}, "O2": {"Vzz_1e21_V_per_m2": -3.98, "asymmetry": 0.38, "isotope": "17O", "quadrupole_coupling_size_MHz": 2.47, "highest_NQR_line_MHz": 0.721}, "O3": {"Vzz_1e21_V_per_m2": -4.14, "asymmetry": 0.25, "isotope": "17O", "quadrupole_coupling_size_MHz": 2.56, "highest_NQR_line_MHz": 0.759}, "O4": {"Vzz_1e21_V_per_m2": -4.14, "asymmetry": 0.25, "isotope": "17O", "quadrupole_coupling_size_MHz": 2.56, "highest_NQR_line_MHz": 0.759}, "O5": {"Vzz_1e21_V_per_m2": -4.24, "asymmetry": 0.21, "isotope": "17O", "quadrupole_coupling_size_MHz": 2.62, "highest_NQR_line_MHz": 0.779}, "F1": {"Vzz_1e21_V_per_m2": 8.62, "asymmetry": 0.42}, "F2": {"Vzz_1e21_V_per_m2": 7.66, "asymmetry": 0.81}, "F3": {"Vzz_1e21_V_per_m2": 8.66, "asymmetry": 0.41}, "F4": {"Vzz_1e21_V_per_m2": 11.7, "asymmetry": 0.3}, "F5": {"Vzz_1e21_V_per_m2": 10.5, "asymmetry": 0.02}, "F6": {"Vzz_1e21_V_per_m2": 10.5, "asymmetry": 0.01}, "F7": {"Vzz_1e21_V_per_m2": 11.0, "asymmetry": 0.07}, "F8": {"Vzz_1e21_V_per_m2": 14.9, "asymmetry": 0.03}, "F9": {"Vzz_1e21_V_per_m2": 8.75, "asymmetry": 0.44}, "F10": {"Vzz_1e21_V_per_m2": 5.12, "asymmetry": 0.48}, "F11": {"Vzz_1e21_V_per_m2": 8.74, "asymmetry": 0.43}, "F12": {"Vzz_1e21_V_per_m2": 8.76, "asymmetry": 0.44}, "F13": {"Vzz_1e21_V_per_m2": 5.11, "asymmetry": 0.49}, "F14": {"Vzz_1e21_V_per_m2": 8.76, "asymmetry": 0.44}, "F15": {"Vzz_1e21_V_per_m2": 14.8, "asymmetry": 0.01}, "F16": {"Vzz_1e21_V_per_m2": 11.0, "asymmetry": 0.06}, "F17": {"Vzz_1e21_V_per_m2": 8.65, "asymmetry": 0.43}, "F18": {"Vzz_1e21_V_per_m2": 7.65, "asymmetry": 0.8}, "F19": {"Vzz_1e21_V_per_m2": 8.63, "asymmetry": 0.41}}}, "ground_state": {"method": "r²SCAN+U+rVV10", "program": "dft", "energy_above_hull_meV_per_atom": 15, "magnetic_order": "antiferromagnetic"}, "notes_on_the_results": {"notes": ["By Löwdin's projections, V1's d orbitals hold 3.01 electrons, and dxy + dx²−y² − (dxz + dyz)/2 − dz² is +0.27, with z along the axis of Vzz; V3's d orbitals hold 3.02 electrons, and dxy + dx²−y² − (dxz + dyz)/2 − dz² is +0.05, with z along the axis of Vzz; V5's d orbitals hold 3.02 electrons, and dxy + dx²−y² − (dxz + dyz)/2 − dz² is +0.05, with z along the axis of Vzz. These counts move charge from anions to cations, so they compare only between sites with like neighbours, and to about 0.03 electron. A positive imbalance makes Vzz more positive, but uneven p orbitals, which aren't counted, often outweigh it.", "Where the asymmetry is near 1, Vzz's sign and axis say little.", "The remaining notes are on the crystal's structure and ground state.", "The crystal's relaxation moved far from the starting structure.", "The electrons with a U may settle in several states, and this is the lowest that a search found in this cell."]}, "run_times": {"this_property": ["r²SCAN+U+rVV10 single point with electric field gradients (60 atoms, 64 k-points, spin-polarised): 13 min on 16 vCPUs (Intel Xeon).", "r²SCAN+U+rVV10 single point (60 atoms, 64 k-points, spin-polarised): 7.1 min on 16 vCPUs (AMD EPYC).", "Together these used 5.3 vCPU-hours."]}}